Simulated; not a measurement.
{"formula": "BaCa2Ag3", "space_group": "P4/mmm", "property": "plasma frequency and Fermi velocity", "method": {"name": "r²SCAN", "program": "The DFT code and BoltzTraP2 26.3.1", "known_error": "In our tests on 28 metals, its plasma frequencies missed the measured ones by 13% in the median and were mostly too high, most of all in the magnets Fe and FeSn, at 1.7 and 2.6 times the measured."}, "notes": ["BoltzTraP2 interpolated the bands from 2052 irreducible k-points. The sums over the Fermi surface are at 300 K, without spin–orbit coupling. The plasma frequency is Drude's, unscreened. All electrons are taken to have one mean free path λ, which isn't calculated. Correlations that make electrons heavier are left out."], "values": {"plasma_frequency_eV": 4.32, "rms_fermi_velocity_1e5_m_per_s": 5.3, "resistivity_times_mean_free_path_1e-16_ohm_m2": 15.2, "lowest_plasma_frequency_eV": 4.29, "highest_plasma_frequency_eV": 4.38, "resistivity_times_mean_free_path_along_best_axis_1e-16_ohm_m2": 15.2, "resistivity_times_mean_free_path_along_worst_axis_1e-16_ohm_m2": 15.3}, "structure": {"cell": {"a": 3.837, "c": 11.268}, "sites": [["Ba", "1a", 0, 0, 0], ["Ca", "2g", 0, 0, 0.344], ["Ag", "1d", 0.5, 0.5, 0.5], ["Ag", "2h", 0.5, 0.5, 0.203]], "relaxed_in": "r²SCAN", "starting_structure": "a calculated one from the Alexandria database"}, "ground_state": {"method": "r²SCAN", "program": "dft", "energy_above_hull_meV_per_atom": 43, "magnetic_order": "none"}, "notes_on_the_results": {"notes": ["The plasma frequency is 4.29 eV in the ab plane and 4.38 along c, with a root mean square of 4.32. On their own k-mesh, these sums have 0.70 states per eV and atom at the Fermi level.", "The resistivity times λ is 15.3 × 10⁻¹⁶ Ω m² in the ab plane and 15.2 along c, with a harmonic mean of 15.2."]}, "run_times": {"this_property": ["r²SCAN single point with band energies, 2 runs (6 atoms, 256 k-points): 10 s (bands at 56 k-points) and 10 s (bands at 126 k-points) on 4 vCPUs (AMD EPYC).", "r²SCAN single point with band energies, 8 runs (6 atoms, 256 k-points): from 6 s (bands at 320 k-points) to 23 s (bands at 1,026 k-points) on 16 vCPUs, summing to 1.7 min.", "BoltzTraP2, band interpolation and Boltzmann transport, 5 runs (6 atoms, 5 bands): from 7 s (56 irreducible k-points) to 34 s (2,052 irreducible k-points) on 4 vCPUs (AMD EPYC), summing to 67 s.", "Together these used 34 vCPU-minutes."]}}